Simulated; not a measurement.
{"formula": "Zr2FeCo3", "space_group": "R-3m", "property": "magnetic ground state among collinear orders", "method": {"name": "r²SCAN", "program": "dft", "known_error": "On metals of V to Ni other than oxides and halides in our tests, it told rightly whether a magnet has a net moment or is an antiferromagnet in 82 of 96, made strong magnets' net moments 14% too large on average, and gave moments to 13 of 22 that have no magnetic order. Its competing phases and elements may have used any of our builds. Put on one zero, their energies agreed within 0.13 meV per atom in nine of ten, but about one magnetic run in fifty ended in another state."}, "notes": ["The moments are spins alone, and a site's is that within a sphere whose radius is about 0.4 of its atom's shortest bond.", "The polarisation is averaged over about 0.1 eV.", "Moments that are too large can reverse the polarisation's sign, as they do in iron.", "r²SCAN puts the magnetic metals Cr, Fe and Co too low in energy beside many of their compounds, so one that has been made can seem unstable, most of all where that element is among its competing phases.", "In our tests r²SCAN made most magnetic metals' net moments too large, a few by over half. A weak moment can be several times too large, and even a large one may not be real."], "caution": "Some of these results are doubtful; see the notes after them.", "values": {"magnetic_order": "ferromagnetic", "kind_of_order_is_decided_in_this_method": true, "net_moment_μB_per_formula_unit": 5.21, "magnetisation_T": 0.71, "site_moments_μB": {"Zr": -0.42, "Fe": 2.63, "Co": 1.47}, "spin_polarisation_at_fermi_level_percent": 7, "list_of_orders": [{"order": "parallel spins", "energy_meV_per_magnetic_atom": 0}, {"order": "spins opposed in 1/6 of the Co–Fe pairs at 2.45 Å and 1/3 of the Co–Co pairs at 2.50 Å", "energy_meV_per_magnetic_atom": 30}, {"order": "spins opposed in 1/3 of the Co–Fe pairs at 2.45 Å and 2/3 of the Co–Co pairs at 2.50 Å (1.2 μB on Co)", "energy_meV_per_magnetic_atom": 111}]}, "structure": {"cell": {"a": 5.003, "c": 11.851}, "sites": [["Zr", "6c", 0, 0, 0.3735], ["Fe", "3a", 0, 0, 0], ["Co", "9d", 0.5, 0, 0.5]], "relaxed_in": "r²SCAN", "starting_structure": "a calculated one from the Materials Project"}, "ground_state": {"method": "r²SCAN", "program": "dft", "energy_above_hull_meV_per_atom": 68}, "notes_on_the_results": {"notes": ["By their coarse meshes of k-points, the list's energies can be several meV off.", "The opposed moments on Zr are too small to count in the order's name, and over 0.5 μB they would make it ferrimagnetic.", "This is the lowest state found from 11 collinear starts. The list's distances and energies, per Fe or Co atom, are from rougher runs with fewer k-points, on the structure relaxed from parallel spins. With the two compared states relaxed and with the full k-points, the best other state lies 21 meV per Fe or Co atom higher. The list leaves out further states, from +120 up.", "The best other state, which lay at +30 meV per Fe or Co atom in the rougher runs, has relaxed into a structure that differs from the ground state's by a strain of up to 1.6% and shifts of up to 0.02 Å. A start with parallel spins that is relaxed from there reaches no clearly lower form."]}}